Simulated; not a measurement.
{"formula": "La2Ir3PtP4", "space_group": "P-4m2", "property": "magnetic ground state among collinear orders", "method": {"name": "r²SCAN", "program": "dft", "known_error": "On metals with no moment on V to Ni or in an f shell in our tests, it told rightly whether a magnet has a net moment or is an antiferromagnet in 4 of 7, gave moments to 7 of 18 that have no magnetic order, and made weak magnets' moments several times too large. Its competing phases and elements may have used any of our builds. Put on one zero, their energies agreed within 0.13 meV per atom in nine of ten, but about one magnetic run in fifty ended in another state."}, "notes": ["The moments are spins alone, and a site's is that within a sphere whose radius is about 0.4 of its atom's shortest bond.", "A label such as Ir1 counts that element's sites, in the structure's order.", "The values with spin–orbit coupling rest on a further run, with no atom moved and the spins started along c. All the others leave it out.", "The magnetic orders were compared without spin–orbit coupling, which is strong on Ir, and can change which is lowest."], "caution": "Some of these results are doubtful; see the notes after them.", "values": {"magnetic_order": "antiferromagnetic", "kind_of_order_is_decided_in_this_method": true, "net_moment_μB_per_formula_unit": 0.0, "site_moments_μB": {"Ir1": [0.3, -0.3]}, "with_spin_orbit": {"sizes_of_spin_moments_μB": {"Ir": {"from": 0.0, "to": 0.21}}}, "without_it_on_the_same_k_points": {"sizes_of_spin_moments_μB": {"Ir": {"from": 0.0, "to": 0.3}}}, "list_of_orders": [{"order": "the ground state's order (spins opposed in all of the Ir1–Ir1 pairs at 4.24 Å and none at 9.60 Å)", "energy_meV_per_magnetic_atom": -7.6}, {"order": "spins opposed in all of the Ir1–Ir1 pairs at 4.24 Å and all at 9.60 Å", "energy_meV_per_magnetic_atom": -6.5}, {"order": "spins opposed in none of the Ir1–Ir1 pairs at 4.24 Å and all at 9.60 Å (0.2 μB on Pt)", "energy_meV_per_magnetic_atom": -6.0}, {"order": "parallel spins (0.2 μB on Pt)", "energy_meV_per_magnetic_atom": 0}]}, "structure": {"cell": {"a": 4.244, "c": 9.602}, "sites": [["La", "2g", 0, 0.5, 0.2572], ["Ir", "1a", 0, 0, 0], ["Ir", "2g", 0, 0.5, 0.609], ["Pt", "1b", 0.5, 0.5, 0], ["P", "1c", 0.5, 0.5, 0.5], ["P", "1d", 0, 0, 0.5], ["P", "2g", 0, 0.5, 0.8588]], "relaxed_in": "r²SCAN", "starting_structure": "a calculated one from the Alexandria database"}, "ground_state": {"method": "r²SCAN", "program": "dft", "energy_above_hull_meV_per_atom": 67}, "notes_on_the_results": {"notes": ["By their coarse meshes of k-points, the list's energies can be several meV off.", "Spins are opposed in all of the Ir1–Ir1 pairs at 4.24 Å and in none at 6.00 Å. The spins form alternating (110) layers, 3.0 Å apart. DFT often gives a metal weak moments that the real one lacks, so this one's may not be real.", "This is the lowest state found from ten collinear starts. The list's distances and energies, per magnetic atom, are from rougher runs with fewer k-points, on the structure relaxed from parallel spins. With the full k-points, and relaxed only where that promised a gain, this state lies 4.3 meV per magnetic atom below parallel spins. Relaxing this order promised next to no gain, so its structure is the one to which the parallel start relaxed. The list leaves out the state without moments, which lies at +2.5. The atoms that count as magnetic here are 1/3 of the Ir."]}}